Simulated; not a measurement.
{"formula": "C4H10CuIN2", "space_group": "C2/m", "property": "electric field gradients and quadrupole couplings", "method": {"name": "r²SCAN+rVV10", "program": "dft", "known_error": "In our tests on 74 crystals, 83 quadrupole couplings of various elements lay typically 10% from the measured ones, and within 25% four times in five, though small ones can be far off."}, "notes": ["The gradients are for atoms at rest. Vzz is the tensor's principal value of largest size. A coupling is the size of eQVzz/h, for the isotope's tabulated quadrupole moment Q (Stone, IAEA, INDC(NDS)-0833, 2021). A site's number counts its element's sites in the structure's order.", "Spin–orbit coupling is left out, which can move the gradients at and beside I. In our tests it moved some heavy elements' by next to nothing, and Bi's in Bi₂Se₃ by over half.", "Our tests had no ²H, and no ¹⁴N in a molecule. Where water or a CH₃, NH₃ or NH₄ group turns, a measured coupling is an average, and can be far smaller.", "The remaining notes are on the crystal's structure and ground state.", "r²SCAN binds monovalent Cu in halides too weakly against divalent Cu and the metal, by 0.3 to 0.5 eV for each Cu atom in our tests against measurement. So it makes the real CuCl, CuBr and CuI unstable, and halides with less Cu too stable.", "r²SCAN+rVV10 puts Cu's and Ag's filled d levels too high, so such a compound's gap is typically 0.6 to 1.1 eV too narrow, and can close."], "caution": "Some of these results are doubtful; see the notes after them.", "structure": {"cell": {"a": 9.964, "b": 12.079, "c": 6.693, "beta": 120.22}, "sites": [["N", "8j", 0.1731, 0.1405, 0.4323], ["H", "8j", 0.028, 0.2346, 0.7681], ["H", "8j", 0.1003, 0.419, 0.3502], ["H", "8j", 0.1208, 0.25, 0.1645], ["H", "8j", 0.1302, 0.3448, 0.5964], ["H", "8j", 0.1481, 0.1277, 0.5612], ["Cu", "4i", 0.0873, 0, 0.2197], ["C", "8j", 0.0977, 0.2432, 0.3075], ["C", "8j", 0.157, 0.3465, 0.4568], ["I", "4i", 0.2163, 0, 0.9607]], "relaxed_in": "r²SCAN+rVV10", "starting_structure": "a measured one from the Crystallography Open Database"}, "values": {"sites": {"N": {"Vzz_1e21_V_per_m2": -7.79, "asymmetry": 0.16, "isotope": "14N", "quadrupole_coupling_size_MHz": 3.85, "highest_NQR_line_MHz": 3.04}, "H1": {"Vzz_1e21_V_per_m2": 2.68, "asymmetry": 0.04, "isotope": "2H", "quadrupole_coupling_size_MHz": 0.186, "highest_NQR_line_MHz": 0.141}, "H2": {"Vzz_1e21_V_per_m2": 2.75, "asymmetry": 0.05, "isotope": "2H", "quadrupole_coupling_size_MHz": 0.19, "highest_NQR_line_MHz": 0.145}, "H3": {"Vzz_1e21_V_per_m2": 2.67, "asymmetry": 0.04, "isotope": "2H", "quadrupole_coupling_size_MHz": 0.184, "highest_NQR_line_MHz": 0.14}, "H4": {"Vzz_1e21_V_per_m2": 2.68, "asymmetry": 0.05, "isotope": "2H", "quadrupole_coupling_size_MHz": 0.186, "highest_NQR_line_MHz": 0.142}, "H5": {"Vzz_1e21_V_per_m2": 3.32, "asymmetry": 0.12, "isotope": "2H", "quadrupole_coupling_size_MHz": 0.229, "highest_NQR_line_MHz": 0.179}, "Cu": {"Vzz_1e21_V_per_m2": 5.31, "asymmetry": 0.95, "Vzz_axis": "at 89° to its shortest bond (to N)", "isotope": "63Cu", "quadrupole_coupling_size_MHz": 28.3, "highest_NQR_line_MHz": 16.1}, "C1": {"Vzz_1e21_V_per_m2": 2.39, "asymmetry": 0.21}, "C2": {"Vzz_1e21_V_per_m2": 2.45, "asymmetry": 0.26}, "I": {"Vzz_1e21_V_per_m2": 25.5, "asymmetry": 0.38, "isotope": "127I", "quadrupole_coupling_size_MHz": 425, "highest_NQR_line_MHz": 124}}}, "ground_state": {"method": "r²SCAN+rVV10", "program": "dft", "energy_above_hull_meV_per_atom": 132, "magnetic_order": "none"}, "notes_on_the_results": {"notes": ["By Löwdin's projections, Cu's d orbitals hold 9.88 electrons, and dxy + dx²−y² − (dxz + dyz)/2 − dz² is +0.02, with z along the axis of Vzz. These counts move charge from anions to cations, so they compare only between sites with like neighbours, and to about 0.03 electron. A positive imbalance makes Vzz more positive, but uneven p orbitals, which aren't counted, often outweigh it.", "Where the asymmetry is near 1, Vzz's sign and axis say little.", "The remaining notes are on the crystal's structure and ground state.", "Its volume ends 6% smaller than in the measured structure from which it began. The calculation leaves out thermal and zero-point expansion."]}, "run_times": {"this_property": ["r²SCAN+rVV10 single point with electric field gradients (36 atoms, 120 k-points): 13 s on 16 vCPUs (AMD EPYC).", "r²SCAN+rVV10 single point (36 atoms, 120 k-points): 18 s on 16 vCPUs (AMD EPYC).", "Together these used 8.3 vCPU-minutes."]}}